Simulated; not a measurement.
{"material": "NiAl(110) on Hf-ended SrHfO₃(101) (orthorhombic perovskite structure)", "family": "metal films on oxides and halides", "design": {"metal": "NiAl(110)", "substrate": "SrHfO3(101):Hf"}, "interface": "NiAl(110) on Hf-ended SrHfO₃(101) (orthorhombic perovskite structure)", "metal_structure": "caesium chloride", "model": "A clean film on a clean face, at 0 K. It is strained to a common cell with at least six of its atoms to a layer, and never to a smaller one or a multiple of that, even where the two lattices match, so it usually meets the face at many different sites. The work of adhesion is the work to part them, or twice the metal's surface energy if that is less. The contact angle follows from it by the Young–Dupré equation.", "method": "r²SCAN+rVV10 with PAW at 450 eV, in the DFT code. The learned potential PET-MAD searched for the face's reconstruction and the film's placing, and DFT relaxed the lowest that it found, with the ceramic's lower half held and the film's outer layers rigid. There is no dipole correction. Each material's crystal and surface energy, and an insulator's band edges, were calculated once beforehand, and aren't among this design's timed runs.", "check_against_measurements": {"summary": "The work of adhesion was compared with published wetting, mostly read at second hand (Harding 1970, Ogino 1973, Li 1992, Gladkikh 2015, and others). Nearly all is of liquid drops, whose works were divided by 0.78, the median ratio of the liquids' measured tensions to the calculated surface energies. On 46 pairs, changes were 0.73 J/m² off, against 0.84 for predicting none, but changes of substrate alone were no better than predicting none, and Fe, Co and Ni on silica came out about 1 J/m² too low. So the least change is supported only for a change of metal. A single contact angle, fitted to all pairs, does better, at 0.60. Pairs that reacted in the laboratory were left out, though some are allowed here, such as Ti on MgO. The angle was not scored, and the height and the barrier are unchecked. Three pairs that were found later, on Y₂O₃ and BaTiO₃, were missed by 0.4 to 0.6 J/m², and leave those figures nearly as they are. Only 16 of the listed crystals were compared, so the rest are unchecked, as are films of Sb, Bi and compounds.", "properties": {"work of adhesion": {"bar": "missed, with an error in a change of 0.73 J/m² where at most 0.45 was allowed, and 73% of signs right where 80% were needed", "least_change_taken_as_resolved": "0.8 J/m²"}}, "failed": {"a work of adhesion's change between two substrates": "an error in a change of 0.68 J/m², against a bar of 0.45 and 0.60 for predicting no change"}}, "warnings": ["This face's ending names its highest atoms, or an ionic crystal's highest cation, which needn't make up its whole outer plane.", "The film is perfectly ordered, and none of its elements is let gather at a face. Its contact angle is only formal."], "work_of_adhesion_J_per_m2": 1.53, "work_to_part_J_per_m2": 1.53, "work_to_part_before_sides_relax_J_per_m2": 2.2, "work_to_part_by_PET_MAD_J_per_m2": 0.98, "contact_angle_degrees": 103, "metal_surface_energy_J_per_m2": 2.0, "ceramic_surface_energy_mean_of_both_faces_J_per_m2": 1.5, "first_layer_above_highest_ceramic_atom_angstrom": 2.09, "first_layer_to_nearest_ceramic_atom": {"Al–O": {"least_angstrom": 1.86, "mean_angstrom": 2.61}, "Al–Hf": {"least_angstrom": 3.09, "mean_angstrom": 3.37}, "Al–Sr": {"least_angstrom": 4.3, "mean_angstrom": 4.53}, "Ni–O": {"least_angstrom": 2.1, "mean_angstrom": 2.82}, "Ni–Hf": {"least_angstrom": 2.77, "mean_angstrom": 2.89}, "Ni–Sr": {"least_angstrom": 4.62, "mean_angstrom": 5.06}}, "in_the_top_angstrom_of_a_cell_of_the_bare_face": "8 O and 4 Hf", "area_angstrom2": 66.4, "film_principal_strains": [0.0072, -0.0484], "angle_as_laid_between_film_shortest_in_plane_bond_and_face_shortest_repeat_degrees": 33.7, "k_mesh": [3, 3, 1], "electron_barrier_with_HSE06_edges_eV": 2.69, "ceramic_HSE06_gap_on_its_mesh_eV": 5.88, "barrier_range_over_the_middle_atoms_eV": 0.21, "barrier_definition": "The bulk's HSE06 conduction edge, lined up on the electrostatic potential at the slab's middle atoms, less the slab's r²SCAN+rVV10 Fermi level. The range is the span of those atoms' line-ups. That span is between single sites of a thin, relaxed slab, and isn't the mean's error. In 173 test designs the innermost atoms alone moved the mean by at most about 0.25 eV.", "bulk_HSE06_and_r2SCAN_edges_seconds_on_16_CPUs": 79, "crystals": ["SrHfO₃ is indexed in Pnma, with a = 5.781 Å, b = 8.139 Å, c = 5.754 Å, as DFT relaxed it. It started from the Materials Project's entry mp-3378, which PET-MAD relaxed first.", "NiAl is indexed in Pm-3m, with a = 2.857 Å, as DFT relaxed it. It started from the Crystallography Open Database's entry 9008802, which PET-MAD relaxed first."], "structure_relaxed_by_PET_MAD": {"cell_angstrom": [[0.0, -8.139, 0.0], [8.156, 0.0, 0.0], [0.0, 0.0, 29.871]], "elements": ["O", "O", "O", "O", "Hf", "Hf", "Hf", "Hf", "O", "O", "O", "O", "Sr", "Sr", "O", "O", "O", "O", "Sr", "Sr", "O", "O", "O", "O", "Hf", "Hf", "Hf", "Hf", "O", "O", "O", "O", "Sr", "Sr", "O", "O", "O", "O", "Sr", "Sr", "O", "O", "O", "O", "Hf", "Hf", "Hf", "Hf", "O", "O", "O", "O", "Sr", "Sr", "O", "O", "O", "O", "Sr", "Sr", "Al", "Al", "Al", "Al", "Al", "Al", "Ni", "Ni", "Ni", "Ni", "Ni", "Ni", "Al", "Al", "Al", "Al", "Al", "Al", "Ni", "Ni", "Ni", "Ni", "Ni", "Ni", "Al", "Al", "Al", "Al", "Al", "Al", "Ni", "Ni", "Ni", "Ni", "Ni", "Ni", "Al", "Al", "Al", "Al", "Al", "Al", "Ni", "Ni", "Ni", "Ni", "Ni", "Ni"], "positions_angstrom": [[2.28, -2.034, 16.023], [4.109, -4.18, 15.918], [4.11, -8.025, 15.92], [6.146, -6.103, 16.019], [2.027, 0.036, 15.686], [6.188, -8.201, 15.677], [6.187, -4.007, 15.677], [2.026, -4.106, 15.686], [6.04, -2.034, 15.292], [0.033, -0.081, 15.204], [0.032, -3.985, 15.205], [1.994, -6.104, 15.282], [4.074, -6.104, 13.836], [-0.063, -6.103, 13.71], [2.337, -3.744, 13.695], [2.34, -0.322, 13.694], [5.889, -7.804, 13.692], [5.888, -4.403, 13.692], [0.143, -2.034, 13.592], [4.174, -2.035, 13.627], [6.348, -2.034, 12.014], [0.043, -4.34, 11.87], [0.043, -7.869, 11.871], [2.397, -6.103, 11.898], [6.159, -0.008, 11.621], [2.085, 0.0, 11.626], [2.085, -4.069, 11.626], [6.159, -4.061, 11.622], [1.762, -2.034, 11.404], [4.121, -0.276, 11.382], [4.121, -3.793, 11.382], [5.96, -6.104, 11.293], [8.139, -6.105, 9.743], [4.013, -6.105, 9.701], [6.409, -3.755, 9.592], [6.409, -0.316, 9.592], [1.866, -7.838, 9.585], [1.866, -4.372, 9.586], [4.247, -2.035, 9.549], [0.141, -2.035, 9.475], [2.399, -2.035, 7.832], [4.136, -4.447, 7.738], [4.136, -7.763, 7.739], [6.572, -6.105, 7.79], [2.1, -8.119, 7.498], [2.1, -4.092, 7.498], [6.171, -0.013, 7.513], [6.171, -4.058, 7.513], [5.749, -2.035, 7.35], [0.062, -0.373, 7.348], [0.062, -3.698, 7.348], [1.788, -6.105, 7.154], [4.154, -6.105, 5.717], [7.92, -6.105, 5.688], [2.281, -3.724, 5.5], [2.281, -0.348, 5.5], [6.045, -7.808, 5.519], [6.045, -4.402, 5.519], [0.37, -2.035, 5.574], [4.061, -2.036, 5.59], [5.527, -10.174, 18.209], [5.614, -14.243, 17.836], [8.186, -10.173, 18.233], [8.269, -14.243, 18.226], [10.86, -10.173, 17.851], [10.914, -14.243, 18.233], [4.146, -12.228, 18.029], [4.149, -8.121, 18.031], [6.878, -12.192, 18.376], [6.878, -8.153, 18.377], [9.566, -12.218, 18.382], [9.566, -8.128, 18.381], [5.47, -12.196, 20.262], [5.47, -8.146, 20.262], [8.222, -12.205, 20.359], [8.222, -8.136, 20.358], [10.978, -12.217, 20.266], [10.977, -8.125, 20.266], [4.109, -10.171, 20.212], [4.185, -14.242, 20.216], [6.845, -10.171, 20.34], [6.837, -14.241, 20.253], [9.614, -10.172, 20.257], [9.597, -14.241, 20.346], [5.505, -10.167, 22.351], [5.505, -14.237, 22.351], [8.223, -10.167, 22.351], [8.223, -14.237, 22.351], [10.942, -10.167, 22.351], [10.942, -14.237, 22.351], [4.145, -12.202, 22.351], [4.145, -8.132, 22.351], [6.864, -12.202, 22.351], [6.864, -8.132, 22.351], [9.583, -12.202, 22.351], [9.583, -8.132, 22.351], [5.505, -12.202, 24.371], [5.505, -8.132, 24.371], [8.223, -12.202, 24.371], [8.223, -8.132, 24.371], [10.942, -12.202, 24.371], [10.942, -8.132, 24.371], [4.145, -10.167, 24.371], [4.145, -14.237, 24.371], [6.864, -10.167, 24.371], [6.864, -14.237, 24.371], [9.583, -10.167, 24.371], [9.583, -14.237, 24.371]]}, "structure_relaxed_by_DFT": {"cell_angstrom": [[0.0, -8.139, 0.0], [8.156, 0.0, 0.0], [0.0, 0.0, 29.871]], "elements": ["O", "O", "O", "O", "Hf", "Hf", "Hf", "Hf", "O", "O", "O", "O", "Sr", "Sr", "O", "O", "O", "O", "Sr", "Sr", "O", "O", "O", "O", "Hf", "Hf", "Hf", "Hf", "O", "O", "O", "O", "Sr", "Sr", "O", "O", "O", "O", "Sr", "Sr", "O", "O", "O", "O", "Hf", "Hf", "Hf", "Hf", "O", "O", "O", "O", "Sr", "Sr", "O", "O", "O", "O", "Sr", "Sr", "Al", "Al", "Al", "Al", "Al", "Al", "Ni", "Ni", "Ni", "Ni", "Ni", "Ni", "Al", "Al", "Al", "Al", "Al", "Al", "Ni", "Ni", "Ni", "Ni", "Ni", "Ni", "Al", "Al", "Al", "Al", "Al", "Al", "Ni", "Ni", "Ni", "Ni", "Ni", "Ni", "Al", "Al", "Al", "Al", "Al", "Al", "Ni", "Ni", "Ni", "Ni", "Ni", "Ni"], "positions_angstrom": [[2.256, -2.035, 16.054], [4.12, -4.156, 15.878], [4.12, -8.052, 15.877], [6.136, -6.104, 16.045], [2.029, 0.029, 15.658], [6.212, -8.192, 15.65], [6.212, -4.016, 15.65], [2.03, -4.098, 15.658], [6.062, -2.035, 15.317], [0.043, -0.062, 15.142], [0.043, -4.008, 15.142], [2.031, -6.104, 15.306], [4.077, -6.104, 13.819], [-0.039, -6.105, 13.675], [2.359, -3.728, 13.677], [2.359, -0.342, 13.677], [5.88, -7.802, 13.676], [5.88, -4.408, 13.677], [0.164, -2.035, 13.562], [4.204, -2.035, 13.627], [6.354, -2.035, 12.01], [0.05, -4.331, 11.858], [0.049, -7.879, 11.858], [2.383, -6.105, 11.905], [6.164, -0.008, 11.615], [2.095, -0.005, 11.616], [2.095, -4.065, 11.616], [6.164, -4.062, 11.615], [1.774, -2.035, 11.388], [4.128, -0.268, 11.366], [4.128, -3.802, 11.366], [5.969, -6.105, 11.297], [8.139, -6.105, 9.743], [4.013, -6.105, 9.701], [6.409, -3.755, 9.592], [6.409, -0.316, 9.592], [1.866, -7.838, 9.585], [1.866, -4.372, 9.586], [4.247, -2.035, 9.549], [0.141, -2.035, 9.475], [2.399, -2.035, 7.832], [4.136, -4.447, 7.738], [4.136, -7.763, 7.739], [6.572, -6.105, 7.79], [2.1, -8.119, 7.498], [2.1, -4.092, 7.498], [6.171, -0.013, 7.513], [6.171, -4.058, 7.513], [5.749, -2.035, 7.35], [0.062, -0.373, 7.348], [0.062, -3.698, 7.348], [1.788, -6.105, 7.154], [4.154, -6.105, 5.717], [7.92, -6.105, 5.688], [2.281, -3.724, 5.5], [2.281, -0.348, 5.5], [6.045, -7.808, 5.519], [6.045, -4.402, 5.519], [0.37, -2.035, 5.574], [4.061, -2.036, 5.59], [5.542, -10.173, 18.168], [5.605, -14.243, 17.839], [8.19, -10.173, 18.158], [8.265, -14.243, 18.157], [10.867, -10.174, 17.857], [10.898, -14.243, 18.181], [4.149, -12.225, 17.978], [4.148, -8.121, 17.977], [6.89, -12.188, 18.347], [6.89, -8.159, 18.347], [9.558, -12.225, 18.351], [9.558, -8.122, 18.351], [5.472, -12.199, 20.202], [5.472, -8.144, 20.201], [8.224, -12.206, 20.304], [8.224, -8.137, 20.304], [10.979, -12.213, 20.203], [10.979, -8.13, 20.204], [4.11, -10.172, 20.155], [4.189, -14.241, 20.143], [6.852, -10.172, 20.289], [6.837, -14.242, 20.165], [9.615, -10.172, 20.171], [9.595, -14.241, 20.292], [5.506, -10.169, 22.286], [5.506, -14.239, 22.286], [8.225, -10.169, 22.286], [8.225, -14.239, 22.286], [10.944, -10.169, 22.286], [10.944, -14.239, 22.286], [4.147, -12.204, 22.286], [4.147, -8.134, 22.286], [6.866, -12.204, 22.286], [6.866, -8.134, 22.286], [9.584, -12.204, 22.286], [9.584, -8.134, 22.286], [5.506, -12.204, 24.307], [5.506, -8.134, 24.307], [8.225, -12.204, 24.307], [8.225, -8.134, 24.307], [10.944, -12.204, 24.307], [10.944, -8.134, 24.307], [4.147, -10.169, 24.307], [4.147, -14.239, 24.307], [6.866, -10.169, 24.307], [6.866, -14.239, 24.307], [9.584, -10.169, 24.307], [9.584, -14.239, 24.307]]}, "run_times": ["search of a film's placings with PET-MAD (108 atoms): 104 s on 16 vCPUs (AMD EPYC).", "r²SCAN+rVV10 relaxation of a slab, 5 runs (48 to 108 atoms): 32 to 252 s each on 16 vCPUs (AMD EPYC, Intel Xeon).", "r²SCAN+rVV10 levels of a slab (108 atoms): 74 s on 16 vCPUs (Intel Xeon)."]}